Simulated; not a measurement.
{"formula": "TiPtAl", "space_group": "P6_3/mmc", "property": "surface energy and work function", "of": {"face": "(1 0 -1 0)", "termination": "PtAl, with 2 Ti at 1.27 Å beneath it as cut"}, "method": {"name": "r²SCAN on a slab", "program": "dft", "known_error": "In our r²SCAN tests on four faces of Fe and Ni, work functions were 0.25 to 1.0 eV too low, and Fe's mean surface energy matched measurement; other magnets' are untested."}, "notes": ["Those differ slightly, which adds to the error of any difference between the runs, and can by itself fail a check.", "The slab was started in the crystal's magnetic order, and no other was tried at the face.", "The surface stress is rough: in our test on one face of a metal, it went from 0.8 to 1.9 N/m with the mesh and the thickness.", "The moments are sizes, for each element's outermost atoms, however deep those lie. Each is within a sphere whose radius is about 0.4 of its atom's shortest bond, so a change in that bond at the face changes the value by that alone.", "The slab is bare and stoichiometric. A learned potential (PET-OMat) chose its cut and starting positions, from which r²SCAN relaxed it. A reconstruction may have been missed, and no other thickness was tried.", "The values leave out spin–orbit coupling.", "The remaining notes are on the crystal's structure and ground state.", "A real form can lie above another if it is made at high pressure or temperature. DFT can also misrank two forms, as r²SCAN puts rutile above anatase, and hcp Co above bcc.", "r²SCAN can give a metal moments that are too large, or that the real one lacks, and can choose the wrong order."], "caution": "The crystal's structure or ground state is in some doubt; see the notes after the results.", "values": {"surface_energy_J_per_m2": 2.25, "work_function_eV": 4.97, "tensile_surface_stress_averaged_over_directions_N_per_m": 4.1, "outer_atoms_move_out_from_slab_middle_A": {"Pt": -0.14, "Al": 0.05}, "moment_within_spheres_of_topmost_atoms_μB": {"Ti": 0.46}, "their_moment_within_spheres_in_the_crystal_μB": {"Ti": 0.4}}, "structure": {"cell": {"a": 4.397, "c": 5.488}, "sites": [["Ti", "2a", 0, 0, 0], ["Pt", "2c", "1/3", "2/3", 0.25], ["Al", "2d", "1/3", "2/3", 0.75]], "relaxed_in": "r²SCAN", "starting_structure": "a calculated one from the Materials Project", "slab": {"atoms": 36, "thickness_A": 11.4, "surface_cell": {"a": 4.4, "b": 10.98, "gamma": 90.0}}}, "ground_state": {"method": "r²SCAN", "program": "dft", "energy_above_hull_meV_per_atom": 9, "magnetic_order": "antiferromagnetic"}, "notes_on_the_results": {"notes": ["The cut breaks 16.6 Pt–Al (2.54 Å), 16.6 Ti–Al (2.87 to 2.90 Å) and 16.6 Ti–Pt (2.87 to 2.90 Å) bonds per nm², for the two new faces together.", "The remaining notes are on the crystal's structure and ground state.", "The crystal lies 9 meV per atom above another structure of this formula, one built by analogy with a form of HfPtAl, in space group P-62c.", "In its magnetic order, a distortion shifts atoms by up to 0.02 Å, which is averaged out in the structure that is given."]}, "run_times": {"this_property": ["The learned potential PET-OMat, first guess at the structure, which DFT may not use (12 atoms): 7 s on 4 vCPUs (Intel Xeon).", "The learned potential PET-OMat, screening and relaxations of candidate slabs, 4 runs: from 32 s (at most 96 atoms, 1 face) to 3.2 min (at most 96 atoms, 12 faces) on 16 vCPUs (AMD EPYC), summing to 5.2 min.", "r²SCAN relaxation in a fixed cell, 3 runs (spin-polarised, cell with vacuum, 5 steps): from 18 s (12 atoms, 81 k-points) to 2.1 min (36 atoms, 36 k-points) on 16 vCPUs (AMD EPYC), summing to 2.8 min.", "r²SCAN single point, 7 runs (spin-polarised): from 22 s (12 atoms, 169 k-points, cell with vacuum) to 2.5 min (12 atoms, 1,170 k-points) on 16 vCPUs, summing to 9.1 min.", "r²SCAN relaxation in a fixed cell (60 atoms, 18 k-points, spin-polarised, cell with vacuum, 8 steps): 91 min on 16 vCPUs (AMD EPYC).", "Together these used 29 vCPU-hours.", "These runs were for 4 cuts of its faces together."]}}